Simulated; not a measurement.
{"film": "amorphous As₂Se₃", "guest": "V", "method": "Plane-wave PAW DFT in our DFT code, at Γ, in fixed periodic cells with one added atom of the guest. Many starts were proposed by a learned potential, and r²SCAN found every structure here, with a cutoff of 330 eV, coarse grids and a held total spin. Energies are single points at those structures, with a free spin and the program's search for lower electronic states, in r²SCAN, r²SCAN+rVV10 and PBEsol at 570 eV, and in HSE06 and DD-PBE0 at 510 eV. (The cutoffs are smooth, and the program's warnings quote their upper ends, 10% higher.) Another method may prefer another site, spin or path than r²SCAN's. DD-PBE0 is PBE0 with 1/ε∞ of exact exchange, here 0.13. A full shell with a wide gap was tested for a magnetic state only in r²SCAN. There is no spin–orbit coupling, and no thermal or zero-point term. A cell's highest filled and lowest empty Kohn–Sham levels are given where they lie at the guest, shifted for its images, which can put them outside the gap.", "cells": "The film is modelled by 6 periodic cells, with no surface, which were chosen from 10 for a low energy and a wide gap. First a learned NEP potential quenched them from the melt at a median rate of about 0.5 K/ps under 0.3 GPa, and the learned PET-MAD-S 1.6 annealed those. r²SCAN, in an earlier build of our DFT code, then aged each by keeping whichever of over 100 local disturbances lowered it, and r²SCAN+rVV10 relaxed it to zero stress. This record uses 2 of them.", "check_against_measurements": "We found no measured energy of solution or charge level to check these against. The charges missed their comparison: cells with Cu, Ag or Au are stablest at −1 at mid-gap, while tracers of all three drift as about +1 in the real glass. In HSE06, +1 lies under 0.1 eV higher (4% of the gap or less). The guest's Bader charge is nearly the same at both, so the glass holds the two further electrons. Ten ions' bonds in silica, two silicate glasses and As₂Se₃ were a mean of 3.7% from those in X-ray absorption, and mostly too long, which missed our mark of 3%. The measured ions have compensating charges nearby, which these lack, and six are in a glass of another composition.", "known_errors": "Cells scatter by a median 0.14 eV, and in 10 trials another seed's first search moved the stablest energy by a mean of 0.15 eV (each about 6% of a typical one), and at worst by 0.65 eV. In cells four times as large, 9 energies at charge +1 moved by a mean of 0.02 eV (about 1%), 16 at +2 by 0.10 eV (2%), and 10 at higher charges by 0.25 eV (5%), and at worst by 0.53 eV. About a tenth of charged sites have a potential that is centred away from the guest, and can be further off. VASP's r²SCAN, at the same structures, differed from 21 energies of solution by a mean of 0.04 eV (1.5%). A search twice as hard found a site over 0.1 eV lower for 16 of 81 charges, and ended that much higher for 3. Real films have rarer and deeper sites, and other defects, than a few small cells do, and their density may differ.", "film_alone": {"atoms_in_a_cell": {"As": 42, "Se": 63}, "density_g_per_cm3": 4.47, "r²SCAN_permittivity_at_Γ_as_a_median_of_three_cells": {"static": 10.57, "optical": 7.47}, "gap_at_Γ_eV": {"r²SCAN": 1.52, "r²SCAN+rVV10": 1.5, "PBEsol": 1.23, "HSE06": 2.0, "DD-PBE0": 2.0}, "flaws_summed_over_these_cells": {"As with 4 bonds": 1, "Se with 3 bonds": 2, "Se with 1 bonds": 1}}, "definitions": "An energy of solution is that of moving one atom from its own crystal (bcc V, relaxed in each semilocal method on a dense mesh), or from the vacuum, to the lowest site found in a cell. Any electrons go to or from the middle of that method's gap. A real contact sets another Fermi level, and each eV higher adds the charge × 1 eV, so a negative energy needn't mean that the metal dissolves. A charge is the whole cell's, and needn't be the guest's oxidation state. Its images are corrected by Kumagai and Oba's scheme. Charges from 0 to +5 were tried. A learned potential relaxed over 100 starts in a cell, in its voids and its bonds, and at each charge r²SCAN relaxed the lowest few and some others. The guest replaces no atom, so a slow reaction with the film could end lower. A charge has values only if r²SCAN leaves no loose electron, hole or spin in the film in at least half of the cells, though the film's own bonds may take up or give a pair of electrons. A level under 0 or over the gap lies in a band. Two of the film's atoms count as bonded up to 0.33 Å over their covalent radii's sum, unless both are Si, Ge, B or P and they share two or more N, O or C neighbours. A bond is listed as broken or made only if their distance also changes by over 0.5 Å, and a metal's contacts with metals, Si or Ge aren't listed.", "stablest_charge_at_mid-gap": {"r²SCAN": "0", "r²SCAN+rVV10": "0", "PBEsol": "+1", "HSE06": "0", "DD-PBE0": "0"}, "its_mean_energy_of_solution_eV": {"from_its_crystal": {"r²SCAN": -1.4, "r²SCAN+rVV10": -1.43, "PBEsol": -0.57}, "from_the_free_atom": {"r²SCAN": -6.05, "r²SCAN+rVV10": -6.35, "PBEsol": -6.54, "HSE06": -5.48, "DD-PBE0": -5.64}}, "references'_moments_μB": {"the_free_atom": 5.0}, "mean_charge_levels_over_the_valence_edge_eV": {"r²SCAN": {"+5/+4": -0.47, "+4/+3": -0.46, "+3/+1": 0.02, "+1/0": 0.56}, "r²SCAN+rVV10": {"+5/+4": -0.47, "+4/+3": -0.46, "+3/+1": 0.02, "+1/0": 0.55}, "PBEsol": {"+5/+2": -0.24, "+2/+1": 0.36, "+1/0": 0.63}, "HSE06": {"+5/+3": -0.52, "+3/+1": 0.3, "+1/0": 0.7}, "DD-PBE0": {"+5/+3": -0.23, "+3/+2": 0.3, "+2/+1": 0.34, "+1/0": 0.84}}, "methods_agree_on": {"the_stablest_charge": false, "the_sign_from_its_crystal": true, "the_sign_from_the_free_atom": true}, "by_charge": {"0": {"mean_from_its_crystal_eV": {"r²SCAN": -1.4, "r²SCAN+rVV10": -1.43, "PBEsol": -0.55}, "mean_from_the_free_atom_eV": {"r²SCAN": -6.05, "r²SCAN+rVV10": -6.35, "PBEsol": -6.53, "HSE06": -5.48, "DD-PBE0": -5.64}, "r²SCAN_lowest_sites": {"cell 1": {"from_its_crystal_eV": -1.31, "film's_bonds_changed": {"broken": {"Se–Se": 1}}, "neighbours_Å": "Se 2.50, Se 2.56, Se 2.57, Se 2.59, Se 2.64", "guest's_Bader_charge_e": 1.26, "cell's_moment_μB": 3.0, "guest's_Hirshfeld_moment_μB": 2.47, "highest_filled_level": {"over_the_film's_valence_edge_eV": 0.52, "share_on_the_guest": 0.48}, "atoms_within_3.6_Å_of_the_guest_xyz": "Se -0.25 -2.33 -0.87; Se -2.40 0.75 -0.48; Se 1.29 1.72 -1.41; Se -0.26 1.86 1.77; Se 2.05 -0.97 1.35; Se -1.63 -1.93 2.42"}, "cell 2": {"from_its_crystal_eV": -1.49, "film's_bonds_changed": {"broken": {"As–Se": 1, "Se–Se": 1}, "made": {"As–Se": 1}}, "neighbours_Å": "Se 2.52, Se 2.59, Se 2.63, Se 2.66, As 2.67, Se 2.70", "guest's_Bader_charge_e": 1.24, "cell's_moment_μB": 3.0, "guest's_Hirshfeld_moment_μB": 2.47, "highest_filled_level": {"over_the_film's_valence_edge_eV": 0.66, "share_on_the_guest": 0.53}, "atoms_within_3.6_Å_of_the_guest_xyz": "Se 0.36 2.47 -0.34; Se 0.07 -0.85 -2.45; Se -0.26 -2.52 0.71; Se -2.61 0.17 0.50; As 2.62 -0.31 -0.44; Se 0.34 0.42 2.65"}}}, "+1": {"mean_from_its_crystal_eV": {"r²SCAN": -1.19, "r²SCAN+rVV10": -1.24, "PBEsol": -0.57}, "mean_from_the_free_atom_eV": {"r²SCAN": -5.84, "r²SCAN+rVV10": -6.15, "PBEsol": -6.54, "HSE06": -5.17, "DD-PBE0": -5.48}, "r²SCAN_lowest_sites": {"cell 1": {"from_its_crystal_eV": -1.01, "charge_correction_in_that_eV": 0.13, "film's_bonds_changed": {"broken": {"Se–Se": 1}}, "neighbours_Å": "Se 2.40, Se 2.44, Se 2.54, Se 2.61, Se 2.67", "guest's_Bader_charge_e": 1.37, "cell's_moment_μB": 2.0, "guest's_Hirshfeld_moment_μB": 1.95, "highest_filled_level": {"over_the_film's_valence_edge_eV": -0.15, "share_on_the_guest": 0.32}, "lowest_empty_level": {"over_the_film's_valence_edge_eV": 0.51, "share_on_the_guest": 0.52}, "atoms_within_3.6_Å_of_the_guest_xyz": "Se -0.14 -2.19 -0.96; Se -2.27 0.80 -0.39; Se 1.40 1.65 -1.34; Se -0.15 1.74 1.94; Se 2.06 -0.95 1.40; Se -1.55 -1.89 2.51"}, "cell 2": {"from_its_crystal_eV": -1.38, "charge_correction_in_that_eV": 0.13, "film's_bonds_changed": {"broken": {"As–Se": 1, "Se–Se": 1}, "made": {"As–Se": 1}}, "neighbours_Å": "Se 2.39, Se 2.48, Se 2.58, Se 2.64, As 2.71, Se 2.74", "guest's_Bader_charge_e": 1.36, "cell's_moment_μB": 2.0, "guest's_Hirshfeld_moment_μB": 1.93, "lowest_empty_level": {"over_the_film's_valence_edge_eV": 0.62, "share_on_the_guest": 0.56}, "atoms_within_3.6_Å_of_the_guest_xyz": "Se 0.28 2.36 -0.31; Se 0.03 -1.13 -2.21; Se -2.51 0.12 0.55; Se -0.01 -2.49 0.89; As 2.65 -0.29 -0.50; Se 0.38 0.53 2.66"}}}, "+2": {"mean_from_its_crystal_eV": {"r²SCAN": -0.44, "r²SCAN+rVV10": -0.49, "PBEsol": -0.31}, "mean_from_the_free_atom_eV": {"r²SCAN": -5.08, "r²SCAN+rVV10": -5.4, "PBEsol": -6.29, "HSE06": -4.32, "DD-PBE0": -4.82}, "r²SCAN_lowest_sites": {"cell 1": {"from_its_crystal_eV": -0.38, "charge_correction_in_that_eV": 0.5, "film's_bonds_changed": {"broken": {"As–Se": 2}}, "neighbours_Å": "Se 2.34, Se 2.35, As 2.47, Se 2.48, Se 2.66, As 2.99", "guest's_Bader_charge_e": 1.34, "cell's_moment_μB": 1.0, "guest's_Hirshfeld_moment_μB": 1.27, "lowest_empty_level": {"over_the_film's_valence_edge_eV": 0.36, "share_on_the_guest": 0.53}, "atoms_within_3.6_Å_of_the_guest_xyz": "Se 1.89 -1.16 0.74; Se -0.79 -1.39 -1.72; As 0.04 2.06 -1.36; Se -1.79 0.65 1.59; Se 1.28 2.23 0.69; As -2.25 1.91 -0.45; As -2.80 -0.12 -1.85; As -0.28 2.41 2.55"}, "cell 2": {"from_its_crystal_eV": -0.49, "charge_correction_in_that_eV": 0.5, "film's_bonds_changed": {"broken": {"As–Se": 3}, "made": {"As–Se": 3}}, "neighbours_Å": "Se 2.37, Se 2.38, As 2.58, Se 2.61, Se 2.62, Se 2.63", "guest's_Bader_charge_e": 1.37, "cell's_moment_μB": 1.0, "guest's_Hirshfeld_moment_μB": 1.39, "lowest_empty_level": {"over_the_film's_valence_edge_eV": 0.17, "share_on_the_guest": 0.44}, "atoms_within_3.6_Å_of_the_guest_xyz": "Se -0.46 -1.96 -1.24; Se 0.53 1.33 -1.90; As 2.47 -0.38 0.62; Se -2.36 0.99 0.54; Se -0.63 -0.93 2.37; Se 1.49 1.71 1.34; As -1.61 1.29 2.88; As 2.21 2.70 -0.76"}}}, "+3": {"mean_from_its_crystal_eV": {"r²SCAN": 0.29, "r²SCAN+rVV10": 0.23, "PBEsol": 0.62}, "mean_from_the_free_atom_eV": {"r²SCAN": -4.36, "r²SCAN+rVV10": -4.68, "PBEsol": -5.36, "HSE06": -3.78, "DD-PBE0": -4.12}, "r²SCAN_lowest_sites": {"cell 1": {"from_its_crystal_eV": 0.37, "charge_correction_in_that_eV": 0.85, "film's_bonds_changed": {"broken": {"As–Se": 2}, "made": {"As–Se": 1, "As–As": 1}}, "neighbours_Å": "Se 2.40, Se 2.48, Se 2.50, Se 2.52, Se 2.61", "guest's_Bader_charge_e": 1.37, "cell's_moment_μB": 2.0, "guest's_Hirshfeld_moment_μB": 1.91, "lowest_empty_level": {"over_the_film's_valence_edge_eV": 0.15, "share_on_the_guest": 0.5}, "atoms_within_3.6_Å_of_the_guest_xyz": "Se -0.15 1.59 1.79; Se -1.03 -1.79 -1.38; Se 1.79 -1.11 1.34; Se 0.86 1.72 -1.63; Se -2.53 -0.14 -0.63"}, "cell 2": {"from_its_crystal_eV": 0.2, "charge_correction_in_that_eV": 0.99, "film's_bonds_changed": {"broken": {"As–Se": 2}, "made": {"As–Se": 4}}, "neighbours_Å": "Se 2.37, Se 2.46, Se 2.57, Se 2.61, Se 2.69, Se 2.70", "guest's_Bader_charge_e": 1.35, "cell's_moment_μB": 2.0, "guest's_Hirshfeld_moment_μB": 1.89, "highest_filled_level": {"over_the_film's_valence_edge_eV": -0.54, "share_on_the_guest": 0.39}, "lowest_empty_level": {"over_the_film's_valence_edge_eV": 0.28, "share_on_the_guest": 0.47}, "atoms_within_3.6_Å_of_the_guest_xyz": "Se 1.35 1.64 -1.05; Se 1.09 -2.04 -0.83; Se 1.45 0.20 2.11; Se -1.93 1.27 1.21; Se -1.45 0.54 -2.19; Se -1.09 -2.47 -0.12"}}}, "+4": {"mean_from_its_crystal_eV": {"r²SCAN": 1.51, "r²SCAN+rVV10": 1.44, "PBEsol": 1.43}, "mean_from_the_free_atom_eV": {"r²SCAN": -3.14, "r²SCAN+rVV10": -3.47, "PBEsol": -4.54, "HSE06": -2.23, "DD-PBE0": -2.88}, "r²SCAN_lowest_sites": {"cell 1": {"from_its_crystal_eV": 1.6, "charge_correction_in_that_eV": 1.51, "film's_bonds_changed": {"broken": {"As–Se": 4}, "made": {"As–Se": 2, "As–As": 1}}, "neighbours_Å": "Se 2.36, Se 2.38, Se 2.43, Se 2.44, Se 2.57", "guest's_Bader_charge_e": 1.42, "cell's_moment_μB": 1.0, "guest's_Hirshfeld_moment_μB": 1.25, "lowest_empty_level": {"over_the_film's_valence_edge_eV": -0.25, "share_on_the_guest": 0.47}, "atoms_within_3.6_Å_of_the_guest_xyz": "Se 0.92 1.63 -1.43; Se -0.21 1.44 1.88; Se -1.01 -1.84 -1.21; Se 1.65 -1.15 1.38; Se -2.52 -0.24 -0.40"}, "cell 2": {"from_its_crystal_eV": 1.42, "charge_correction_in_that_eV": 1.74, "film's_bonds_changed": {"broken": {"As–Se": 4}, "made": {"As–Se": 4}}, "neighbours_Å": "Se 2.34, Se 2.34, Se 2.53, Se 2.62, Se 2.67, Se 2.73", "guest's_Bader_charge_e": 1.4, "cell's_moment_μB": 1.0, "guest's_Hirshfeld_moment_μB": 1.35, "lowest_empty_level": {"over_the_film's_valence_edge_eV": -0.56, "share_on_the_guest": 0.5}, "atoms_within_3.6_Å_of_the_guest_xyz": "Se 0.88 -2.01 -0.79; Se 1.37 1.57 -1.06; Se 1.39 0.33 2.09; Se -2.00 1.21 1.20; Se -1.52 0.64 -2.10; Se -1.27 -2.41 0.05"}}}, "+5": {"mean_from_its_crystal_eV": {"r²SCAN": 2.73, "r²SCAN+rVV10": 2.66, "PBEsol": 2.26}, "mean_from_the_free_atom_eV": {"r²SCAN": -1.91, "r²SCAN+rVV10": -2.25, "PBEsol": -3.71, "HSE06": -0.74, "DD-PBE0": -1.66}, "r²SCAN_lowest_sites": {"cell 1": {"from_its_crystal_eV": 2.53, "charge_correction_in_that_eV": 1.85, "film's_bonds_changed": {"broken": {"As–Se": 2, "Se–Se": 2}, "made": {"As–Se": 1, "As–As": 1, "Se–Se": 2}}, "neighbours_Å": "Se 2.17, Se 2.36, Se 2.44, Se 2.48, Se 2.62", "guest's_Bader_charge_e": 1.45, "cell's_moment_μB": 0, "lowest_empty_level": {"over_the_film's_valence_edge_eV": -0.12, "share_on_the_guest": 0.54}, "atoms_within_3.6_Å_of_the_guest_xyz": "Se -0.27 -1.72 -1.31; Se -2.19 0.89 -0.07; Se 1.12 1.70 -1.34; Se 1.75 -0.96 1.47; Se 0.05 1.58 2.09; Se -1.71 -1.83 2.57"}, "cell 2": {"from_its_crystal_eV": 2.94, "charge_correction_in_that_eV": 2.62, "film's_bonds_changed": {"broken": {"As–Se": 4}, "made": {"As–Se": 5}}, "neighbours_Å": "Se 2.19, Se 2.30, Se 2.55, Se 2.59, Se 2.65, Se 2.80", "guest's_Bader_charge_e": 1.43, "cell's_moment_μB": 0, "lowest_empty_level": {"over_the_film's_valence_edge_eV": -0.57, "share_on_the_guest": 0.54}, "atoms_within_3.6_Å_of_the_guest_xyz": "Se 1.50 1.27 -0.96; Se 0.78 -2.05 -0.71; Se 1.31 0.27 2.16; Se -1.59 0.60 -1.95; Se -1.95 1.23 1.29; Se -1.34 -2.45 0.18"}}}}, "doubts": ["Some of these results are doubtful; see the notes after them."], "notes_on_the_results": {"doubts": ["No lower charge than the stablest was tried.", "At charge 0 in cell 1, the guest binds to or undoes a flaw of the cell's own (As with 4 bonds), which may hold some of the charge, and may be rarer in a real film.", "At charge +1 in cell 1, the guest binds to or undoes a flaw of the cell's own (As with 4 bonds), which may hold some of the charge, and may be rarer in a real film.", "At charge +2 in cell 1, the guest binds to or undoes a flaw of the cell's own (As with 4 bonds), which may hold some of the charge, and may be rarer in a real film.", "At charge +2 in cell 2, the guest binds to or undoes a flaw of the cell's own (Se with 1 bonds, Se with 3 bonds), which may hold some of the charge, and may be rarer in a real film.", "At charge +3 in cell 1, the guest binds to or undoes a flaw of the cell's own (As with 4 bonds), which may hold some of the charge, and may be rarer in a real film.", "At charge +3 in cell 2, the guest binds to or undoes a flaw of the cell's own (Se with 1 bonds, Se with 3 bonds), which may hold some of the charge, and may be rarer in a real film.", "At charge +4 in cell 1, the guest binds to or undoes a flaw of the cell's own (As with 4 bonds), which may hold some of the charge, and may be rarer in a real film.", "At charge +4 in cell 2, the guest binds to or undoes a flaw of the cell's own (Se with 1 bonds, Se with 3 bonds), which may hold some of the charge, and may be rarer in a real film.", "At charge +5 in cell 1, the state in HSE06 has opposite spins on different atoms, but the structure was found without spin.", "At charge +5 in cell 1, the guest binds to or undoes a flaw of the cell's own (As with 4 bonds), which may hold some of the charge, and may be rarer in a real film.", "At charge +5 in cell 2, the state in HSE06 has opposite spins on different atoms, but the structure was found without spin.", "At charge +5 in cell 2, the guest binds to or undoes a flaw of the cell's own (Se with 1 bonds, Se with 3 bonds), which may hold some of the charge, and may be rarer in a real film."]}, "run_times": ["the guest's starting places, by geometry alone, 2 runs: 10 to 12 s each on 4 vCPUs (AMD EPYC 9755).", "relaxations with a learned potential, and not DFT, 24 runs (106 atoms): 3 to 18 s each on one shared H100.", "relaxations at each charge, in r²SCAN at the searches' cutoff, in our DFT code, 2 runs (106 atoms): 415 to 419 s each on one H100.", "single points in r²SCAN, then r²SCAN+rVV10, then PBEsol, with the search for lower states, in our DFT code, 14 runs (105 to 106 atoms): 141 to 1,695 s each on 8 vCPUs (AMD EPYC, AMD EPYC 9755).", "single points in HSE06, then DD-PBE0, with the search for lower states, in our DFT code, 2 runs (105 atoms): 23 to 62 s each on one H200.", "single points in HSE06, then DD-PBE0, with the search for lower states, in our DFT code, 12 runs (106 atoms): 51 to 114 s each on one H100.", "relaxations of the film with the guest taken out, in r²SCAN at the searches' cutoff, in our DFT code, 2 runs (105 atoms): 1,015 to 1,180 s each on 4 vCPUs (AMD EPYC 9755).", "single points in r²SCAN, with the search for lower states, in our DFT code, 2 runs (105 atoms): 189 to 218 s each on 8 vCPUs (AMD EPYC 9755).", "the free atom in r²SCAN, in our DFT code (1 atoms): 92 s on 8 vCPUs (AMD EPYC).", "the free atom in r²SCAN+rVV10, in our DFT code (1 atoms): 97 s on 8 vCPUs (AMD EPYC).", "the free atom in PBEsol, in our DFT code (1 atoms): 85 s on 8 vCPUs (AMD EPYC).", "the free atom in HSE06, in our DFT code (1 atoms): 114 s on 8 vCPUs (AMD EPYC).", "the free atom in DD-PBE0, in our DFT code (1 atoms): 184 s on 8 vCPUs (AMD EPYC 9755).", "the guest's own crystal, relaxed in r²SCAN, in our DFT code (1 atoms): 15 s on 8 vCPUs (AMD EPYC).", "the guest's own crystal, relaxed in r²SCAN+rVV10, in our DFT code (1 atoms): 14 s on 8 vCPUs (AMD EPYC).", "the guest's own crystal, relaxed in PBEsol, in our DFT code (1 atoms): 9 s on 8 vCPUs (AMD EPYC)."]}